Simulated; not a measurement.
{"formula": "GaCrNbO6", "space_group": "P4_2nm", "property": "magnetic ordering temperature, exchange couplings and magnons", "method": {"name": "r²SCAN+U (U = 1 eV on Cr) fit to collinear orders' energies, with a classical Monte Carlo", "program": "The DFT code and UppASD 6.0.2", "known_error": "On oxides and fluorides with a U it was mostly too low, and came within a quarter of the measured ordering temperature for 7 of 9 in our first test but only 1 of 11 in a second, where it gave 0.1 to 2 times the measured one, and it was far too high for a ferromagnetic iodide."}, "notes": ["The couplings are from the energies of collinear orders, with the relaxed crystal held. 14 runs were made, in cells of up to 36 atoms. The k-meshes have 50 to 100 points.", "The Curie–Weiss temperature is much rougher than an ordering temperature, and can have the wrong sign where couplings compete.", "A coupling's neighbours are the number of such pairs that an atom of its first site has, on average.", "With the same couplings, quantum spins S would have mean-field and Curie–Weiss temperatures (S + 1)/S times as large as these classical ones.", "With a U the couplings and magnons may still be too strong. Classical spins order too low, which can hide that in the temperature.", "The remaining notes are on the crystal's structure and ground state.", "r²SCAN+U can choose the wrong magnetic order, or give one to a crystal that really has none."], "values": {"curie_temperature_K": 16, "mean_field_temperature_K": 20, "curie_weiss_temperature_K": 20, "model_keeps_the_order": true, "magnon_bandwidth_meV": 10, "spin_wave_stiffness_meV_Å2": 24, "exchange_stiffness_pJ_per_m": 0.21, "mean_spins_with_what_they_induce_μB": {"Cr": 2.0}, "chief_couplings": [{"pair": "Cr–Cr", "distance_Å": 4.56, "neighbours": 4, "J_meV": 0.47}, {"pair": "Cr–Cr", "distance_Å": 5.53, "neighbours": 4, "J_meV": 0.79}, {"pair": "Cr–Cr", "distance_Å": 5.53, "neighbours": 4, "J_meV": -0.08}, {"pair": "Cr–Cr", "distance_Å": 6.45, "neighbours": 2, "J_meV": 0.25}, {"pair": "Cr–Cr", "distance_Å": 8.98, "neighbours": 2, "J_meV": -0.02}]}, "structure": {"cell": {"a": 4.561, "c": 8.978}, "sites": [["Ga", "2a", 0, 0, 0], ["Cr", "2a", 0, 0, 0.3317], ["Nb", "2a", 0, 0, 0.6619], ["O", "4c", 0.1935, 0.1935, 0.1713], ["O", "4c", 0.1969, 0.1969, 0.4977], ["O", "4c", 0.2065, 0.2065, 0.8326]], "relaxed_in": "r²SCAN+U (U = 1 eV on Cr)", "starting_structure": "a calculated one from the Alexandria database"}, "ground_state": {"method": "r²SCAN+U", "program": "dft", "energy_above_hull_meV_per_atom": 67, "magnetic_order": "ferromagnetic"}, "notes_on_the_results": {"notes": ["They are fitted to E = −Σ J e·e over pairs of unit vectors, so a positive J favours parallel spins. There are 5 couplings, out to 9.0 Å, which take in those of longer bonds. The fit has no separate term for 3 bonds within that reach, the shortest at 6.45 Å, so their couplings are either missing or taken in by others. The fit misses the energies by 0.02 meV per spin, where those energies span 5.0 meV per spin.", "All of one atom's couplings add up to: Cr +5.19 meV.", "In the model this order is stable against every small turn, so no spiral, canting or other order lies lower.", "The magnons are from linear spin-wave theory without anisotropy. Their stiffness is the geometric mean of three principal values that run from 22 to 27 meV Å².", "The remaining notes are on the crystal's structure and ground state.", "In our tests on oxides of tetravalent or pentavalent Cr, so narrow a gap in r²SCAN with a U was typically a quarter of HSE06's. So it may be several times too narrow, though the only one that we could set against measurement was too wide."]}, "run_times": {"this_property": ["r²SCAN+U single point, 2 runs (18 atoms, 100 k-points, spin-polarised): 23 to 36 s each on 4 vCPUs (AMD EPYC).", "r²SCAN+U single point, 12 runs (36 atoms, spin-polarised): from 19 s (50 k-points) to 53 s (60 k-points) on 16 vCPUs (AMD EPYC), summing to 5.8 min.", "UppASD, classical Heisenberg Monte Carlo temperature scan with the model's ground state and spin waves (2 spins and 16 couplings per cell, supercells of some thousands of spins): 16 s on 16 vCPUs (Intel Xeon).", "Together these used 1.7 vCPU-hours."]}}